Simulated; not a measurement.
{"fragment": "acac", "formula": "C5H7O2", "abbreviations": {"acac": "acetylacetonate, C5H7O2"}, "face": "CsCl-type RuSi(110)", "about": "Part of a network of reactions for the thermal atomic layer deposition of RuSi on itself. The slab was cut from the crystal at rev-vdW-DF2's lattice (a = 2.931 Å), and is 6.3 Å thick, with its lowest 50% of atoms held and Ru and Si outermost. In rev-vdW-DF2 it had the lowest surface energy of 8 endings of 5 low-index faces that aren't polar, each in its smallest cell, at chemical potentials midway between those of the film's equilibria with its two neighbouring solids. In rev-vdW-DF2's tests of this slab with Cl, CO and an adatom, a finer k-mesh than the energies' moved an energy of adsorption by up to 0.03 eV (1.5%), a wider cell (where the site was the same) by 0.02 eV (1.1%), and more held layers by 0.04 eV (2.2%), where the percentages are of those energies' mean size. The film is taken to be this form of the crystal, though it may grow in another, or be amorphous.", "method": "Plane-wave PAW DFT. rev-vdW-DF2 made the structures and vibrations, from starts that learned potentials proposed, and r²SCAN+rVV10, optB88-vdW and RPBE are single points on those structures. optB88-vdW is close kin to rev-vdW-DF2, so their agreement shows little, and RPBE has no dispersion, so it binds large fragments too weakly. A star marks what is adsorbed. Each fragment is alone in its cell on a clean face, where a film that grows is crowded and rough. Energies are electronic, with no zero-point energy unless they say so. The slab is Ru32Si32, with its lowest 32 atoms held, in a cell of 0.97 nm² by 25 Å, with a dipole correction. Its k-mesh is 2×2 shifted for structures and 3×3 for energies, which are extrapolated from a Gaussian smearing of 0.2 eV. Each energy had a search for lower electronic states. rev-vdW-DF2's also tested for a magnet, and the other methods have spin only where it found one. Free molecules and solids were relaxed in rev-vdW-DF2 too, in cells and meshes of their own, and each method has one cutoff for them and the slab. Atoms count as bonded within 1.22 times the sum of their covalent radii plus 0.1 Å, and hollows of different stacking aren't told apart. Wavenumbers are with the slab held still, so by the reduced mass the stretch of a bond to one of its atoms is too low, by up to about half where that atom is much the lighter.", "search": "The learned potential PET-MAD relaxed 112 starts, which were made by docking it at random sites. It then tried 96 changes to the lowest. Another learned potential relaxed 144 more starts. DFT relaxed 5 of the proposed structures.", "known_errors": ["Against 9 binding energies of H, O and small molecules on Ru, Rh and Ir, derived from measurements, the mean absolute error was 0.33 eV (29% of the mean size) in rev-vdW-DF2, 0.49 (43%) in r²SCAN+rVV10, 0.33 (29%) in optB88-vdW and 0.29 (25%) in RPBE. In rev-vdW-DF2, all of them were too strong. RPBE's error is mostly that of NH₃ and two alkanes, which it binds too weakly or not at all. In rev-vdW-DF2, 7 differences between them of over 0.2 eV (0.61 on average) were 25% off, and 100% had the right sign. So rev-vdW-DF2 missed our pass mark (0.2 eV and 25%, with differences under 50% off and 85% right in sign). Trends between faces are barely tested. No measured case had a halogen, a precursor or a large ligand, or was on Mo or a compound.", "A random 75 early fragments were searched again, about three times as hard and from another seed. In rev-vdW-DF2 that found a state over 0.1 eV lower (3% of a mean formation energy) in 6 of them, by at most 0.8 eV. The larger ones among them had had about 50 to 65 starts on PET-MAD, where later ones have 112."], "formation_energy_eV": {"reaction": "5 CH4(g) + 2 H2O(g) → acac* + 8.5 H2(g)", "rev-vdW-DF2": 4.53, "r²SCAN+rVV10": 5.16, "optB88-vdW": 4.33, "RPBE": 6.76, "range": "2.43 eV, 47% of their mean size (0.83 eV without RPBE)", "signs": "agree"}, "in_rev-vdW-DF2": {"bonded": "O to 1 Ru; C to 1 Ru (×2); O to 1 Si", "bonds_to_the_slab_Å": {"O6–Ru(s)": [2.18], "C7–Ru(s)": [2.24], "C9–Ru(s)": [2.33], "O14–Si(s)": [1.74]}, "own_bonds_Å": {"C1–C5": 1.5, "C5–O6": 1.25, "C5–C7": 1.47, "C7–C9": 1.45, "C9–C10": 1.51, "C9–O14": 1.38}, "bader_charge_e": -0.98, "bader_charges_e": {"C1": 0.0, "C5": 0.87, "O6": -1.1, "C7": -0.14, "C9": 0.45, "C10": 0.03, "O14": -1.3}, "work_function_eV": {"clean": 5.14, "with_it": 4.09}, "d_band_centre_of_the_bonded_atoms_when_clean_eV": -1.33, "largest_move_of_a_slab_atom_Å": 0.49, "poses_and_their_eV_above_it_on_the_structures_mesh": [["O to 1 Ru; C to 1 Ru (×2); O to 1 Si", 0.0], ["C to 1 Ru (×2); O to 1 Ru and 1 Si; O to 1 Si", 0.1], ["C to 1 Ru (×2); O to 1 Si (×2)", 0.1]], "structure_Å": "C1 0.00 0.00 3.92; H2 -1.06 0.26 3.74; H3 0.02 -0.74 4.74; H4 0.55 0.90 4.21; C5 0.56 -0.57 2.65; O6 1.46 0.06 2.07; C7 0.03 -1.87 2.21; H8 -0.93 -2.12 2.67; C9 0.96 -2.98 2.18; C10 0.61 -4.22 2.96; H11 1.19 -5.09 2.62; H12 -0.46 -4.45 2.91; H13 0.89 -4.04 4.01; O14 2.32 -2.73 2.16; Ru(s) 1.87 -0.18 -0.06; Ru(s) 0.12 -2.49 0.06; Si(s) 2.74 -2.54 0.48"}, "run_times": ["a search for a fragment's poses with the learned potential PET-MAD (78 atoms): 541 s on 16 vCPUs (Intel Xeon).", "relaxations with a learned potential, and not DFT (78 atoms): 34 s on one shared H100.", "rev-vdW-DF2 relaxation of a slab, 6 runs (64 to 78 atoms): 22 to 167 s each on 16 vCPUs (AMD EPYC, Intel Xeon).", "rev-vdW-DF2 single point on a slab, with a search for lower electronic states, 4 runs (64 to 78 atoms): 13 to 479 s each on 16 vCPUs (AMD EPYC, Intel Xeon).", "r²SCAN+rVV10 single point on a slab, with a search for lower electronic states, 2 runs (64 to 78 atoms): 79 to 110 s each on 16 vCPUs (AMD EPYC).", "optB88-vdW single point on a slab, with a search for lower electronic states, 2 runs (64 to 78 atoms): 22 to 28 s each on 16 vCPUs (AMD EPYC).", "RPBE single point on a slab, with a search for lower electronic states, 2 runs (64 to 78 atoms): 19 to 21 s each on 16 vCPUs (AMD EPYC).", "rev-vdW-DF2 force constants of an adsorbate by finite differences in the DFT code, 3 runs (78 atoms): 359 to 716 s each on 16 vCPUs (AMD EPYC, Intel Xeon)."]}